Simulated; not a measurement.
{"formula": "C12H10O12Pb3", "space_group": "C2/c", "property": "effective masses", "method": {"name": "r²SCAN+rVV10 without spin–orbit coupling or phonons, as the bare bands' conductivity masses, averaged over each edge's carriers at 300 K", "program": "The DFT code and BoltzTraP2 26.3.1"}, "notes": ["The layers lie in the bc plane.", "A carrier's mass is the harmonic mean over directions.", "The distance to the next band is the least at one k-point, among the states within 0.1 eV of the edge.", "A density-of-states mass gives the effective density of states at 300 K, and can lie under the conductivity mass where a band isn't parabolic.", "Spin–orbit coupling on its heavy atoms can change the masses markedly.", "Coordinates of k are in the reciprocal axes of the conventional cell.", "The remaining notes are on the crystal's structure and ground state.", "The gap in r²SCAN+rVV10 is typically 20 to 30% too narrow, by our tests.", "With spin–orbit coupling a gap in r²SCAN+rVV10 is usually too narrow, so it needn't be nearer the real one than the gap without."], "caution": "Some of these results are doubtful; see the notes after them.", "values": {"electron_mass_mₑ": 2.9, "electron_masses_by_direction_mₑ": {"along a": 1.7, "along b": 4.3, "normal to the ab plane": 4.5}, "electron_mass_within_layers_mₑ": 4.4, "electron_density_of_states_mass_mₑ": 3.1, "effective_density_of_conduction_states_at_300_K_per_cm3": 1.3e+20, "conduction_bottom_at": "Γ", "distance_to_the_next_conduction_band_eV": 0.01, "hole_mass_mₑ": 17, "hole_masses_by_direction_mₑ": {"along c": 12, "along b": 16, "normal to the bc plane": 32}, "hole_mass_within_layers_mₑ": 13, "hole_density_of_states_mass_mₑ": 14, "effective_density_of_valence_states_at_300_K_per_cm3": 1.3e+21, "valence_top_at": "near k = (0.32, 0, 0.44)", "distance_to_the_next_valence_band_eV": 0.0}, "structure": {"cell": {"a": 19.388, "b": 8.115, "c": 9.705, "beta": 92.88}, "sites": [["Pb", "4e", 0, 0.0355, 0.25], ["Pb", "8f", 0.1849, 0.0345, 0.5448], ["H", "8f", 0.0211, 0.3895, 0.8349], ["H", "8f", 0.0561, 0.5002, 0.9743], ["H", "8f", 0.0923, 0.4389, 0.1987], ["H", "8f", 0.1728, 0.3898, 0.9359], ["H", "8f", 0.1827, 0.4653, 0.1988], ["C", "8f", 0.0465, 0.2416, 0.0059], ["C", "8f", 0.0623, 0.3868, 0.9163], ["C", "8f", 0.1323, 0.3882, 0.8533], ["C", "8f", 0.1388, 0.4551, 0.2651], ["C", "8f", 0.1476, 0.2432, 0.7619], ["C", "8f", 0.1514, 0.3, 0.3488], ["O", "8f", 0.0059, 0.2663, 0.1007], ["O", "8f", 0.0721, 0.1014, 0.9806], ["O", "8f", 0.1016, 0.1895, 0.6754], ["O", "8f", 0.1317, 0.1615, 0.3029], ["O", "8f", 0.1847, 0.3139, 0.4644], ["O", "8f", 0.2085, 0.1878, 0.7672]], "relaxed_in": "r²SCAN+rVV10", "starting_structure": "a measured one from the Crystallography Open Database"}, "ground_state": {"method": "r²SCAN+rVV10", "program": "dft", "energy_above_hull_meV_per_atom": 115, "magnetic_order": "none"}, "notes_on_the_results": {"notes": ["The remaining notes are on the crystal's structure and ground state.", "The ground state's band edges weren't searched for again with spin–orbit coupling, so its gap with that may be too wide."], "on_the_method": {"known_error": "We have no test on bands as narrow as its holes', whose masses depend strongly on the functional, and whose real carriers often hop as small polarons."}}, "run_times": {"this_property": ["r²SCAN+rVV10 single point with band energies, 7 runs (74 atoms, 15 k-points): from 8 s (bands at 1 k-point) to 1.8 min (bands at 320 k-points) on 16 vCPUs (AMD EPYC), summing to 5.4 min.", "BoltzTraP2, band interpolation and Boltzmann transport (74 atoms, 12 bands, 268 irreducible k-points): 15 s on 4 vCPUs (AMD EPYC).", "Together these used 87 vCPU-minutes."]}}